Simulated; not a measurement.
{"formula": "Y12Pd6Al", "space_group": "Im-3", "property": "magnetic ground state among collinear orders", "method": {"name": "r²SCAN", "program": "dft", "known_error": "On metals with no moment on V to Ni or in an f shell in our tests, it told rightly whether a magnet has a net moment or is an antiferromagnet in 4 of 7, gave moments to 7 of 18 that have no magnetic order, and made weak magnets' moments several times too large. Its competing phases and elements may have used any of our builds. Put on one zero, their energies agreed within 0.13 meV per atom in nine of ten, but about one magnetic run in fifty ended in another state."}, "structure": {"cell": {"a": 9.945}, "sites": [["Y", "24g", 0, 0.1822, 0.2973], ["Pd", "12e", 0.1369, 0, 0.5], ["Al", "2a", 0, 0, 0]], "relaxed_in": "r²SCAN", "starting_structure": "a calculated one from the Alexandria database"}, "values": {"magnetic_order": "none", "kind_of_order_is_decided_in_this_method": true, "net_moment_μB_per_formula_unit": 0.0}, "ground_state": {"method": "r²SCAN", "program": "dft", "energy_above_hull_meV_per_atom": 25}, "notes_on_the_results": {"notes": ["No lower state came from starting with parallel or opposed spins."]}}